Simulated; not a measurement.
{"formula": "Sr3In11", "space_group": "Immm", "property": "orbital make-up of the electronic states", "method": {"name": "r²SCAN, with Löwdin's projections of the states", "program": "our DFT code", "known_error": "In our tests on 61 crystals, our DFT code and VASP agreed within 0.05 eV on a centre and 1 point on a share nine times in ten, but another choice of orbitals often changes a share by 10 to 60% of itself, and typically moves a centre by 0.1 eV, or by 0.3 for an early metal's d and 0.7 for a metal's p."}, "notes": ["Our DFT code projects the states on free atoms' orbitals, made orthogonal by Löwdin's method, and our own script averages over energy, so counts and shares are approximate.", "A shell's centre is the mean energy of the middle 80% of its filled states, over all its element's atoms, and its marks are the means around their 10% and 90% points. Its count includes its share of the bonds, so a formally empty shell has one too.", "Energies are from the Fermi level, and states are counted down to −17 eV. A shell may have gaps between its marks, so its centre is a mean and needn't be a level. Weight in a distant band can pull a mark far out, and the centre too.", "Densities of states are of both spins, and are converged to about 5%, except beside narrow peaks and in dips. Those at the Fermi level are averaged over about 0.1 eV, so beside a steep edge they take in its tail.", "The rest of the states lies in shells that aren't named, such as most elements' outer s, or in no orbital, as between the atoms. Most metals' empty p shells aren't projected on, so their neighbours' counts and shares take in part of that weight.", "The empty d shell of Sr is projected on for the shares, and not for the counts.", "The d shell of Sr is wide enough to take in part of the neighbours' states, so its weight at the Fermi level can be too high.", "These states are calculated without spin–orbit coupling, which would split In 5p."], "structure": {"cell": {"a": 4.894, "b": 11.352, "c": 14.349}, "sites": [["Sr", "2a", 0, 0, 0], ["Sr", "4i", 0, 0, 0.3138], ["In", "2d", 0.5, 0, 0.5], ["In", "4h", 0, 0.2, 0.5], ["In", "8l", 0, 0.2755, 0.1476], ["In", "8l", 0, 0.374, 0.341]], "relaxed_in": "r²SCAN", "starting_structure": "a calculated one from the Materials Project"}, "values": {"filled_shells": {"In 5s": {"electrons_per_atom": 1.2, "centre_eV": -5.46, "lower_mark_eV": -8.5, "upper_mark_eV": -1.5}, "In 5p": {"electrons_per_atom": 2.2, "centre_eV": -2.94, "lower_mark_eV": -7.1, "upper_mark_eV": -0.6}}, "states_at_the_fermi_level_per_eV_per_atom": 0.38, "mean_states_per_eV_per_atom_in_ranges_from_the_fermi_level": {"−1.5 to 0 eV": 0.41, "−0.3 to 0 eV": 0.37, "0 to 0.3 eV": 0.36, "0 to 1.5 eV": 0.43}, "shares_at_the_fermi_level_percent": {"In 5p": 58, "Sr 4d": 20, "In 5s": 19, "the rest": 4}, "states_at_the_fermi_level_per_eV_per_atom_of_its_element": {"Sr 4d": 0.35, "In 5s": 0.092, "In 5p": 0.28}}, "ground_state": {"method": "r²SCAN", "program": "our DFT code", "energy_above_hull_meV_per_atom": 7, "magnetic_order": "none"}, "notes_on_the_results": {"notes": ["Within 1.5 eV of the Fermi level the density of states, per eV and atom and averaged over about 0.1 eV, is highest (0.60) at the upper end of that range. Within 1.5 eV of the Fermi level it is lowest (0.34) at +0.50 eV."]}, "run_times": {"this_property": ["Our DFT code, r²SCAN single point with density of states, 2 runs (14 atoms, 8×8×8 k-mesh, 15×15×15 k-mesh for the density of states): 2.0 to 2.4 min each on 16 vCPUs (AMD EPYC).", "Of these, the runs added for the analysis of the shells (methods run: r²SCAN) used 38 vCPU-minutes.", "Of these, the runs added for the analysis of the Fermi level (methods run: r²SCAN) used 32 vCPU-minutes.", "A calculation may also rest on runs that weren't added for it."]}}